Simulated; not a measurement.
{"stack_from_the_bottom_up": "TaSi2(0001) | 7 atomic planes of N-terminated TiN(111) | TaSi2(0001)", "subject": "The electrical resistance and the adhesion of a thin crystalline layer between two conductors, as at the floor of a via in a chip's wiring.", "series": ["Conductors on both sides of 7 atomic planes of N-terminated TiN(111) (what changes is the conductor, and with it the match of the lattices)", "Liners between two crystals of TaSi2(0001) (what changes is the liner, which is one sheet, a film of about 1 nm, or a few such films)"], "method": {"structure": "Plane-wave PAW r²SCAN in our DFT code, at 0 K, with a smooth cutoff centred on 510 eV and no spin–orbit coupling. The slab has 139 atoms and 58 Å², with vacuum beyond it and a dipole correction. Its crystals share one plane lattice, at which each bulk was relaxed along the normal. Each lead's outer planes keep that bulk's spacing, and the upper ones move as one block. The rest was relaxed with 12 k-points in the plane and 0.2 eV of Gaussian smearing, without spin.", "search": "The learned potentials PET-MAD-XS and PET-MAD proposed forms, in 360 relaxations and short anneals. Those varied each crystal's translation and twin, and the number of each lead's atoms at its face (by whole formula units), which come from or go to its bulk. 2 of 2 independent searches ended within 0.01 J/m² of PET-MAD's lowest. r²SCAN relaxed 5 forms, and the lowest that kept both leads' crystals whole is given. The faces, their terminations and orientation, and the repeat were chosen, and not searched. The interfaces were kept sharp, so mixing and reaction weren't tried.", "resistance": "Landauer transmission at zero bias between two semi-infinite perfect crystals, from plane-wave PAW DFT in our DFT code, in r²SCAN, PBEsol, LAK (the meta-GGA of Lebeda, Aschebrock and Kümmel) and PBEsol+SOC (with spin–orbit coupling), all on one structure. The junction's potential comes from a slab of 301 atoms, with about 15 Å or more of each crystal, k-points that span 38 Å or more, a Gaussian smearing of 0.1 eV and no search for lower electronic states. Each crystal's potential comes from a bulk run of its own. The plane waves fade out smoothly around 510 eV in r²SCAN, 480 eV in PBEsol, 570 eV in LAK and 480 eV in PBEsol+SOC. The conductance per area, G, is averaged over the electrons' energies at 300 K, with the atoms at rest, and is summed over 100 inequivalent k-points in r²SCAN, on a fixed mesh of 14×14. With G₁ and G₂ the perfect crystals' ballistic conductances, the specific resistance is 1/G − (1/G₁ + 1/G₂)/2, a formula that takes the arriving electrons' directions to be randomised. 1 fΩ m² is 10⁻¹⁵ Ω m².", "adhesion": "The work of adhesion parts two materials. A bare lead is left with a perfect, pure face, for which any atoms come from or go to its bulk, and a film stays on its other side. Each half keeps the stack's plane lattice, and was shaken and relaxed by r²SCAN, with no search for reconstructions. The energies are single points with 28 k-points and 0.15 eV of smearing, extrapolated to none, each with a search for lower electronic states, which tries other magnetic orders in r²SCAN only. PBEsol and RPBE use r²SCAN's structures, scaled evenly to their own mean volume of the two leads."}, "checks_and_errors": {"resistance": "This method missed its lab check. On sharp joins of 27 pairs of elemental metals, the main method differed from the resistances measured in cold, mostly sputtered multilayers by a factor of 1.8 on average, with 16 too high, and several off by over threefold. A magnet counted by a quarter of the sum of its two spins' resistances. Without the 4 pairs that mix most in those samples the mean factor was 1.6. Where two pairs' measurements differ by over 75%, it ordered them rightly 83% of the time. Through a layer of h-BN it was many orders of magnitude under the one measurement, whose transferred sheet may not have been in clean contact. We found no usable measurement for a conducting liner, a residue or a compound's join. As a second code, SIESTA with TBtrans repeated 88 of our smaller junctions in PBEsol, on the same structures and by the same formula. Of those, 53 had a liner or residue, and 81 were drawn at random. It gave no result on 2 more. It hadn't finished 2 more. Our DFT code's whole resistance differed from SIESTA's by a median 1.9%, and by at most 17%.", "adhesion": "Works of adhesion missed our lab check, on 12 similar pairs, nearly all with Cu. Clean cells at 0 K differed from the measurements, most of which were made hot, by 99% of their size on average (10 too high).", "our_tests_of_these_stacks": "In 12 stacks, longer leads with refined k-points moved the resistance by under 4%, but by 9% through graphene. In eight, denser k-points moved the work by under 1%. Relaxing 4 Å more of each lead moved the work by up to 3%, and the resistance by up to 4% in six joins and by 5, 9 and 21% through three crystalline films. In 11 such stacks drawn at random, a search of twice the effort from another seed found a form over 0.01 J/m² lower once, by 0.08 J/m². The match matters more: Mo(001) | TiN(001) | Mo(001) had about three times the resistance and twice the adhesion with Mo[100] along TiN[110], atom for atom, as with their cube axes aligned, at 8:9 cells. ", "limits": "The film has no vacancies or grain boundaries, and its atoms are at rest, so it lacks a real film's own resistivity, and its resistance needn't rise with its thickness. A real liner is often amorphous, off its formula or oxidised. A small repeat has no widely spaced misfit dislocations, and fixes the crystals' orientation and strain."}, "layers_in_r²SCAN": {"lower TaSi2": {"crystal": "C40", "surface_cells": 3, "principal_strains_in_the_plane_percent": [-1.4, -1.4], "strain_along_the_normal_percent": 0.6}, "TiN": {"crystal": "rock salt", "surface_cells": 7, "principal_strains_in_the_plane_percent": [3.0, 3.0], "height_from_its_lowest_atom_to_its_highest_A": 7.19, "mean_and_largest_distance_of_an_atom_from_its_crystal's_site_A": [0.06, 0.28], "least_angle_between_its_closest_rows_of_metal_or_Si_atoms_and_those_of_the_crystal_below_deg": 17}, "upper TaSi2": {"crystal": "C40", "surface_cells": 3, "principal_strains_in_the_plane_percent": [-1.4, -1.4], "strain_along_the_normal_percent": 0.6, "least_angle_between_its_closest_rows_of_metal_or_Si_atoms_and_those_of_the_crystal_below_deg": 17}, "atoms_added_to_the_lower_and_the_upper_lead's_perfect_face": [0, 0]}, "resistance": {"by_method": {"r²SCAN": {"specific_resistance_fOhm_m2": 6.2, "conductance_per_fOhm_m2": 0.1099, "perfect_crystal's_ballistic_conductance_per_fOhm_m2": 0.346, "percent_of_channels_reflected": 68.2, "change_in_the_resistance_on_every_other_k_point_percent": 0.9}, "PBEsol": {"specific_resistance_fOhm_m2": 5.73, "conductance_per_fOhm_m2": 0.1172, "perfect_crystal's_ballistic_conductance_per_fOhm_m2": 0.356, "percent_of_channels_reflected": 67.1, "change_in_the_resistance_on_every_other_k_point_percent": 2.6}, "LAK": {"specific_resistance_fOhm_m2": 6.5, "conductance_per_fOhm_m2": 0.1063, "perfect_crystal's_ballistic_conductance_per_fOhm_m2": 0.344, "percent_of_channels_reflected": 69.1, "change_in_the_resistance_on_every_other_k_point_percent": -1.2}, "PBEsol+SOC": {"specific_resistance_fOhm_m2": 5.82, "conductance_per_fOhm_m2": 0.1152, "perfect_crystal's_ballistic_conductance_per_fOhm_m2": 0.349, "percent_of_channels_reflected": 67.0, "change_in_the_resistance_on_every_other_k_point_percent": 0.7}}, "range_across_methods_as_percent_of_their_mean": 12.8, "what_it_adds_to_a_via_of_10_by_10_nm_in_r²SCAN_ohm": 62.0}, "adhesion": {"lower TaSi2 | TiN": {"work_of_adhesion_J_m2": {"r²SCAN": 2.74, "PBEsol": 3.41, "RPBE": 2.14}, "work_functions_of_the_parted_faces_in_r²SCAN_eV": {"lower half": 4.16, "upper half": 6.44}}, "TiN | upper TaSi2": {"work_of_adhesion_J_m2": {"r²SCAN": 2.74, "PBEsol": 3.4, "RPBE": 2.13}, "work_functions_of_the_parted_faces_in_r²SCAN_eV": {"lower half": 6.44, "upper half": 4.16}}}, "with_copper_for_comparison": {"Cu(111) | 7 atomic planes of N-terminated TiN(111) | Cu(111)": {"specific_resistance_fOhm_m2": {"r²SCAN": 2.62, "PBEsol": 2.2, "LAK": 2.89}, "work_of_adhesion_J_m2": {"r²SCAN": 1.85, "PBEsol": 2.19, "RPBE": 0.94}}}, "bonds_and_charges_in_r²SCAN": {"lower TaSi2 | TiN": {"spacing_of_the_two_first_layers_A": 1.66, "their_ranges_of_heights_A": [0.35, 0.27], "pairs_of_the_two_materials": {"Si-N": {"shortest_A": 1.84, "within_2.18_A": {"per_nm2": 10.4, "mean_A": 1.86}}, "Si-Ti": {"shortest_A": 2.9, "within_3.07_A": {"per_nm2": 10.4, "mean_A": 2.98}}, "Ta-N": {"shortest_A": 2.05, "within_2.59_A": {"per_nm2": 12.2, "mean_A": 2.28}}, "Ta-Ti": {"shortest_A": 2.81, "within_3.48_A": {"per_nm2": 10.4, "mean_A": 3.18}}}, "atoms_at_the_interface": {"lower TaSi2": {"Si": {"atoms": 6, "mean_bader_charge_e": 0.35}, "Ta": {"atoms": 3, "mean_bader_charge_e": 1.26}}, "TiN": {"N": {"atoms": 7, "mean_bader_charge_e": -1.85}}}}, "TiN | upper TaSi2": {"spacing_of_the_two_first_layers_A": 1.66, "their_ranges_of_heights_A": [0.28, 0.35], "pairs_of_the_two_materials": {"N-Si": {"shortest_A": 1.83, "within_2.18_A": {"per_nm2": 10.4, "mean_A": 1.86}}, "N-Ta": {"shortest_A": 2.05, "within_2.59_A": {"per_nm2": 12.2, "mean_A": 2.28}}, "Ti-Si": {"shortest_A": 2.94, "within_3.07_A": {"per_nm2": 10.4, "mean_A": 2.99}}, "Ti-Ta": {"shortest_A": 2.82, "within_3.48_A": {"per_nm2": 10.4, "mean_A": 3.18}}}, "atoms_at_the_interface": {"TiN": {"N": {"atoms": 7, "mean_bader_charge_e": -1.85}}, "upper TaSi2": {"Ta": {"atoms": 3, "mean_bader_charge_e": 1.26}, "Si": {"atoms": 6, "mean_bader_charge_e": 0.35}}}}, "the leads' deeper relaxed planes": {"lower TaSi2": {"Si": {"atoms": 12, "mean_bader_charge_e": -0.46}, "Ta": {"atoms": 6, "mean_bader_charge_e": 0.92}}, "upper TaSi2": {"Ta": {"atoms": 6, "mean_bader_charge_e": 0.92}, "Si": {"atoms": 12, "mean_bader_charge_e": -0.46}}}, "net_bader_charge_e_per_nm2": {"lower TaSi2": 10.3, "TiN": -20.6, "upper TaSi2": 10.3}}, "structure": {"about": "The relaxed slab. Its first 18 atoms and its next 18 are perfect crystal, which the lower and the upper lead continue.", "cell_A": [[8.1548, 0.0, 0.0], [-4.0774, 7.0623, 0.0], [0.0, 0.0, 42.0]], "atoms_A": [["Si", 1.39, 0.054, 8.698], ["Si", 1.39, 4.762, 8.698], ["Si", 5.467, 2.408, 8.698], ["Si", 2.687, 7.009, 8.698], ["Si", -1.39, 4.655, 8.698], ["Si", 2.687, 2.3, 8.698], ["Ta", 4.077, 4.708, 8.698], ["Ta", 0.0, 2.354, 8.698], ["Ta", 4.077, 0.0, 8.698], ["Si", 0.741, 1.177, 6.5], ["Si", 0.741, 5.885, 6.5], ["Si", 4.819, 3.531, 6.5], ["Si", 3.336, 5.885, 6.5], ["Si", -0.742, 3.531, 6.5], ["Si", 3.336, 1.177, 6.5], ["Ta", 6.116, 1.177, 6.5], ["Ta", -2.039, 5.885, 6.5], ["Ta", 2.039, 3.531, 6.5], ["Ta", 5.826, 0.347, 32.362], ["Ta", -2.329, 5.056, 32.362], ["Ta", 1.749, 2.701, 32.362], ["Si", 4.436, 2.755, 32.362], ["Si", 0.359, 0.401, 32.362], ["Si", 0.359, 5.109, 32.362], ["Si", 3.139, 5.002, 32.362], ["Si", -0.938, 2.648, 32.362], ["Si", 3.139, 0.294, 32.362], ["Ta", 3.788, 1.524, 34.561], ["Ta", 3.788, 6.233, 34.561], ["Ta", -0.29, 3.878, 34.561], ["Si", 1.007, 6.233, 34.561], ["Si", 5.085, 3.878, 34.561], ["Si", 1.007, 1.524, 34.561], ["Si", 6.568, 1.524, 34.561], ["Si", -1.587, 6.233, 34.561], ["Si", 2.49, 3.878, 34.561], ["Si", 1.364, 0.154, 15.346], ["Si", 1.116, 4.734, 15.339], ["Si", 5.505, 2.351, 15.313], ["Si", 2.749, 6.878, 15.348], ["Si", -1.417, 4.74, 15.328], ["Si", 2.946, 2.345, 15.332], ["Ta", 4.133, 4.735, 15.414], ["Ta", -0.035, 2.315, 15.509], ["Ta", 4.073, 0.004, 15.16], ["Si", 0.727, 1.211, 13.149], ["Si", 0.741, 5.885, 13.031], ["Si", 4.82, 3.541, 13.099], ["Si", 3.34, 5.857, 13.139], ["Si", -0.734, 3.519, 13.119], ["Si", 3.327, 1.18, 13.03], ["Ta", 6.12, 1.166, 13.105], ["Ta", -2.045, 5.893, 13.095], ["Ta", 2.034, 3.533, 13.168], ["Si", -2.681, 4.661, 10.896], ["Si", 1.391, 2.316, 10.915], ["Si", 1.401, 7.011, 10.888], ["Si", 6.759, 2.403, 10.902], ["Si", 2.676, 0.053, 10.885], ["Si", 2.685, 4.746, 10.913], ["Ta", 0.0, 0.002, 10.914], ["Ta", -0.004, 4.698, 10.882], ["Ta", 4.081, 2.366, 10.884], ["N", 3.409, 3.109, 16.937], ["N", 0.689, 3.985, 16.965], ["N", -2.314, 4.971, 16.94], ["N", 3.0, 6.07, 16.987], ["N", 0.046, 7.043, 17.21], ["N", 1.087, 0.989, 17.014], ["N", 6.401, 2.088, 16.949], ["Ti", 4.683, 1.669, 18.055], ["Ti", 1.767, 2.679, 18.108], ["Ti", -1.136, 3.706, 18.143], ["Ti", 4.087, 4.715, 18.227], ["Ti", 1.186, 5.739, 18.165], ["Ti", -1.716, 6.724, 18.02], ["Ti", 7.558, 0.666, 18.128], ["N", 5.251, 3.359, 19.32], ["N", 2.345, 4.359, 19.341], ["N", -0.584, 5.374, 19.318], ["N", -3.466, 6.394, 19.332], ["N", 5.85, 0.33, 19.331], ["N", 2.928, 1.344, 19.312], ["N", 0.018, 2.36, 19.306], ["Ti", 6.406, 2.024, 20.482], ["Ti", 3.522, 3.012, 20.542], ["Ti", 0.616, 4.041, 20.552], ["Ti", -2.307, 5.058, 20.549], ["Ti", 2.942, 6.026, 20.557], ["Ti", 4.095, 0.002, 20.502], ["Ti", 1.153, 0.994, 20.522], ["N", -1.143, 3.69, 21.725], ["N", 4.091, 4.719, 21.739], ["N", 1.171, 5.715, 21.735], ["N", -1.721, 6.728, 21.744], ["N", 7.596, 0.67, 21.721], ["N", 4.673, 1.671, 21.719], ["N", 1.764, 2.681, 21.753], ["Ti", 0.01, 2.382, 22.962], ["Ti", 5.265, 3.374, 22.889], ["Ti", 2.369, 4.371, 22.925], ["Ti", -0.564, 5.356, 22.997], ["Ti", -3.473, 6.359, 23.004], ["Ti", 5.856, 0.343, 22.828], ["Ti", 2.919, 1.333, 22.928], ["N", 0.639, 4.09, 24.106], ["N", -2.309, 5.02, 23.851], ["N", 2.884, 6.015, 24.126], ["N", 4.114, 0.122, 24.112], ["N", 1.125, 1.07, 24.053], ["N", 6.479, 1.956, 24.069], ["N", 3.513, 2.909, 24.095], ["Ta", 5.874, 0.294, 25.646], ["Ta", -2.32, 5.055, 25.897], ["Ta", 1.713, 2.735, 25.55], ["Si", 4.388, 2.902, 25.709], ["Si", 0.55, 0.418, 25.718], ["Si", 0.446, 5.002, 25.762], ["Si", 3.085, 5.114, 25.743], ["Si", -1.144, 2.597, 25.711], ["Si", 3.22, 0.136, 25.71], ["Ta", 3.784, 1.528, 27.879], ["Ta", 3.795, 6.242, 27.961], ["Ta", -0.305, 3.866, 27.957], ["Si", 1.01, 6.239, 27.967], ["Si", 5.081, 3.884, 28.028], ["Si", 1.033, 1.549, 27.913], ["Si", 6.553, 1.502, 27.923], ["Si", -1.582, 6.234, 28.031], ["Si", 2.474, 3.863, 27.947], ["Ta", 1.75, 5.055, 30.173], ["Ta", 5.828, 2.69, 30.168], ["Ta", 1.748, 0.36, 30.172], ["Si", 4.432, 0.31, 30.142], ["Si", 4.421, 5.008, 30.168], ["Si", 0.355, 2.651, 30.159], ["Si", 7.223, 0.396, 30.162], ["Si", -0.923, 5.104, 30.167], ["Si", 3.141, 2.744, 30.138]]}, "run_times": ["r²SCAN relaxation of a bulk crystal, in our DFT code (9 atoms): 17 s on 16 vCPUs (AMD EPYC).", "r²SCAN relaxation of a bulk crystal, in our DFT code (2 atoms): 5 s on 8 vCPUs (AMD EPYC).", "r²SCAN relaxation of the bulk crystals on their common plane lattice, in our DFT code (9 atoms): 54 s on 16 vCPUs (AMD EPYC).", "search for the stack's forms with the learned potentials PET-MAD-XS and PET-MAD, 2 runs (139 atoms): 804 to 824 s each on 16 vCPUs (Intel Xeon).", "r²SCAN relaxation of the stack, in our DFT code, 5 runs (136 to 139 atoms): 760 to 1,512 s each on 16 vCPUs (Intel Xeon).", "r²SCAN single point of a strained bulk crystal, in our DFT code (9 atoms): 82 s on 16 vCPUs (Intel Xeon).", "r²SCAN single point, in our DFT code (139 atoms): 128 s on one H100.", "r²SCAN relaxation of one of the parted halves, in our DFT code, 4 runs (45 to 94 atoms): 151 to 363 s each on 16 vCPUs (AMD EPYC, Intel Xeon).", "r²SCAN single point, in our DFT code, 4 runs (45 to 94 atoms): 1,042 to 5,788 s each on 16 vCPUs (AMD EPYC, Intel Xeon).", "PBEsol relaxation of a bulk crystal, in our DFT code (9 atoms): 29 s on 16 vCPUs (Intel Xeon).", "PBEsol single point, in our DFT code, 4 runs (45 to 94 atoms): 196 to 732 s each on 16 vCPUs (AMD EPYC, Intel Xeon).", "RPBE relaxation of a bulk crystal, in our DFT code (9 atoms): 120 s on 16 vCPUs (Intel Xeon).", "RPBE single point, in our DFT code, 4 runs (45 to 94 atoms): 218 to 2,259 s each on 16 vCPUs (AMD EPYC, Intel Xeon, Intel Xeon Platinum 8259CL).", "PBEsol single point, in our DFT code (139 atoms): 49 s on one H100.", "RPBE single point, in our DFT code (139 atoms): 42 s on one H100.", "r²SCAN transmission in our DFT code (301 atoms): 153 s on one H100.", "PBEsol transmission in our DFT code (301 atoms): 137 s on one H100.", "LAK transmission in our DFT code (301 atoms): 167 s on one H100.", "transmission in our DFT code, with no result as it ran out of memory: 179 s on one H100.", "PBEsol+SOC transmission in our DFT code, in which at least one calculation stopped for want of memory: 7 s on 32 vCPUs (AMD EPYC 9755).", "PBEsol+SOC transmission in our DFT code (301 atoms): 893 s on one H100."]}